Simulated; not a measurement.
{"formula": "Sc2ZrCu", "space_group": "P4/mmm", "property": "plasma frequency and Fermi velocity", "method": {"name": "r²SCAN", "program": "The DFT code and BoltzTraP2 26.3.1", "known_error": "In our tests on 28 metals, its plasma frequencies missed the measured ones by 13% in the median and were mostly too high, most of all in the magnets Fe and FeSn, at 1.7 and 2.6 times the measured."}, "notes": ["BoltzTraP2 interpolated the bands from 1518 irreducible k-points. The sums over the Fermi surface are at 300 K, without spin–orbit coupling. The plasma frequency is Drude's, unscreened. All electrons are taken to have one mean free path λ, which isn't calculated. Correlations that make electrons heavier are left out."], "values": {"plasma_frequency_eV": 3.69, "rms_fermi_velocity_1e5_m_per_s": 3.38, "resistivity_times_mean_free_path_1e-16_ohm_m2": 13.0, "lowest_plasma_frequency_eV": 3.16, "highest_plasma_frequency_eV": 3.93, "resistivity_times_mean_free_path_along_best_axis_1e-16_ohm_m2": 11.4, "resistivity_times_mean_free_path_along_worst_axis_1e-16_ohm_m2": 17.7}, "structure": {"cell": {"a": 3.19, "c": 8.022}, "sites": [["Sc", "2g", 0, 0, 0.2914], ["Zr", "1c", 0.5, 0.5, 0], ["Cu", "1d", 0.5, 0.5, 0.5]], "relaxed_in": "r²SCAN", "starting_structure": "a calculated one from the Alexandria database"}, "ground_state": {"method": "r²SCAN", "program": "dft", "energy_above_hull_meV_per_atom": 52, "magnetic_order": "none"}, "notes_on_the_results": {"notes": ["The plasma frequency is 3.93 eV in the ab plane and 3.16 along c, with a root mean square of 3.69. On their own k-mesh, these sums have 0.93 states per eV and atom at the Fermi level.", "The resistivity times λ is 11.4 × 10⁻¹⁶ Ω m² in the ab plane and 17.7 along c, with a harmonic mean of 13.0."]}, "run_times": {"this_property": ["r²SCAN single point with band energies, 6 runs (4 atoms, 576 k-points): from 12 s (bands at 93 k-points) to 19 s (bands at 320 k-points) on 4 vCPUs (AMD EPYC), summing to 91 s.", "r²SCAN single point with band energies (4 atoms, 576 k-points, bands at 1,518 k-points): 12 s on 16 vCPUs (AMD EPYC).", "BoltzTraP2, band interpolation and Boltzmann transport, 4 runs (4 atoms, 5 bands): from 4 s (93 irreducible k-points) to 16 s (1,518 irreducible k-points) on 4 vCPUs (AMD EPYC), summing to 30 s.", "Together these used 11 vCPU-minutes."]}}